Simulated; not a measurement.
{"formula": "Ca2ZrSi4O12", "space_group": "P2_1/m", "property": "elastic stiffness", "method": {"name": "r²SCAN, from the stresses under strains of about 1% with the atoms relaxed, at 0 K", "program": "dft", "known_error": "In our tests of r²SCAN on semiconductors and insulators without moments, the bulk modulus was typically 6% from the measured one (167 crystals), and the shear modulus 4%, mostly too high (57)."}, "notes": ["The constants are the independent ones, in Voigt's notation, with x along a and y in the plane of a and b.", "The first three moduli are a polycrystal's, as Hill's means of Reuss's and Voigt's bounds, and they give the sound speeds and the Debye temperature. The hydrostatic bulk modulus is a single crystal's, in the limit of zero pressure. The minimum conductivity is Cahill's estimate of what vibrations alone would carry in the same solid fully disordered, at high temperature, and isn't the crystal's.", "An elastically stable crystal can still have unstable vibrations.", "The remaining notes are on the crystal's structure and ground state.", "The gap in r²SCAN is typically 20 to 30% too narrow, by our tests."], "structure": {"cell": {"a": 5.329, "b": 13.697, "c": 7.416, "beta": 109.05}, "sites": [["Ca", "2a", 0, 0, 0], ["Ca", "2e", 0.1673, 0.25, 0.3132], ["Zr", "2c", 0, 0, 0.5], ["Si", "4f", 0.4315, 0.6401, 0.8846], ["Si", "4f", 0.4338, 0.6381, 0.3199], ["O", "2e", 0.6301, 0.25, 0.6309], ["O", "2e", 0.6943, 0.25, 0.1917], ["O", "4f", 0.209, 0.5667, 0.3437], ["O", "4f", 0.2147, 0.5636, 0.7586], ["O", "4f", 0.2655, 0.1193, 0.5448], ["O", "4f", 0.2744, 0.1327, 0.1201], ["O", "4f", 0.402, 0.6266, 0.0952]], "relaxed_in": "r²SCAN", "starting_structure": "a calculated one from the Materials Project"}, "values": {"bulk_modulus_GPa": 92.5, "shear_modulus_GPa": 48.2, "young_modulus_GPa": 123, "poisson_ratio": 0.28, "elastically_stable": true, "elastic_constants_GPa": {"C11": 129, "C12": 70.1, "C13": 56.7, "C22": 186, "C23": 62.8, "C33": 151, "C44": 62.2, "C55": 47.7, "C66": 46.0, "C15": 1.5, "C25": 8.9, "C35": -16.0, "C46": 0.7}, "density_g_per_cm3": 3.09, "hydrostatic_bulk_modulus_GPa": 91.1, "bulk_modulus_bounds_GPa": [91.1, 93.9], "shear_modulus_bounds_GPa": [46.8, 49.6], "universal_anisotropy_index": 0.33, "bulk_over_shear_modulus": 1.92, "young_moduli_along_x_y_z_GPa": [94.1, 136, 112], "linear_compressibilities_along_x_y_z_per_TPa": [4.8, 2.19, 3.99], "longitudinal_sound_speed_km_per_s": 7.13, "transverse_sound_speed_km_per_s": 3.95, "mean_sound_speed_km_per_s": 4.4, "debye_temperature_K": 551, "minimum_lattice_thermal_conductivity_W_per_m_K": 1.5}, "ground_state": {"method": "r²SCAN", "program": "dft", "energy_above_hull_meV_per_atom": 12, "magnetic_order": "none"}, "run_times": {"this_property": ["r²SCAN relaxation in a fixed cell for the elastic constants, 9 runs (38 atoms, 40 k-points): from 16 s (3 steps) to 45 s (7 steps) on 16 vCPUs (AMD EPYC), summing to 5.3 min."]}}